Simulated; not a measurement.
{"formula": "Ba5Sb3F", "space_group": "I4/mcm", "property": "barrier to an ion's migration", "of": {"ion": "Ba", "charge": 2, "mechanism": "vacancy", "path": "the easiest that leads in all three directions"}, "method": {"name": "r²SCAN+rVV10 in a supercell, on paths from nudged elastic bands in the learned potential PET-MAD", "program": "The DFT code, with UPET 0.3.1 and ASE 3.30 for the paths", "known_error": "For doubly charged ions in crystals without moments we have compared only four barriers with measurements, which plain r²SCAN missed by 0.1 to 0.3 eV, three of them too low."}, "notes": ["The barrier is the least energy, above the lowest form of one isolated vacancy, at which the hops that were found join into one network in three directions. The energy to make the vacancy, its binding to other defects, and zero-point motion are left out.", "The supercell has 72 atoms and repeats every 13.3 Å, with the crystal's lattice held. The vacancy is made by removing Ba²⁺, against a uniform background charge, so no polaron goes with it.", "The potential's own figures and the size corrections come from structures that the learned potential PET-MAD relaxed and DFT didn't. The potential was trained on r²SCAN, and has no notion of charge.", "Each energy has its own size correction, for the strain between the defect and its periodic copies, which the potential finds in a cell of 288 atoms.", "An element's sites are numbered in the order in which the structure lists them.", "The search follows a limited number of forms and hops, and can miss a lower path.", "Fixed settings of the search for hops, unless a run says otherwise: BFGS relaxes the defect's forms to 0.015 eV/Å or for 150 steps, whichever comes first. Each hop is first relaxed halfway along, in up to 5 of the roomiest ways past the atoms in between. Only hops that may bear on a barrier, and a few more, get a band, by one of those ways. Another way gets one only if its middle lies below that band's top, so a lower way can be missed. A band starts with 5 to 9 images between its ends, and has springs of 1 eV/Å² and the improved tangent. FIRE moves it to 0.3 eV/Å or for 25 steps, and then, with its top image climbing and looser limits for the others, to 0.04 eV/Å or for 80 steps. A band that passes a resting place is split there. A top image that hasn't settled is then moved on its own, by BFGS. A hop is given up if its ends relax to other places, if over 0.12 eV/Å is left on its top image, or if an atom jumps over 2.2 Å between images. In a larger cell BFGS relaxes each form and saddle to 0.01 eV/Å or for 110 steps, with a saddle kept from moving along its unstable mode, or along its band if none is found. It counts as lost there if its fastest atom's distance to one of its 4 nearest neighbours changes by over 0.3 Å. Any band still running 120 minutes into the search is stopped, and so is any relaxation at 180 minutes.", "Fixed settings of the denser bands in PET-MAD: up to 12 hops that still have no saddle, and may decide the easiest path or the barrier that was asked for, get such bands from two starts, and keep the lower. Those have 7 to 35 images between their ends, whatever number the run has set, and springs of 5 eV/Å². FIRE moves them whole for up to 250 steps, and only then do their top images climb, by BFGS. They are given up 220 minutes into the search, and in this potential the search's other two limits on time are 180 minutes longer than usual.", "Fixed settings of DFT's correction of a hop: it takes up to 10 quasi-Newton steps, which start from the potential's force constants and move no atom over 0.2 Å. They end once the next is predicted to change the energy by under 0.02 eV, or 0.06 after the last that is allowed, and that change is added. A saddle whose first forces reach 0.15 eV/Å (rms) is also tested by a step off it, if any step is left.", "The values leave out spin–orbit coupling.", "The remaining notes are on the crystal's structure and ground state.", "Without spin–orbit coupling, a narrow gap in r²SCAN+rVV10 of a compound of Sb, Te, Hg or Tl can be too wide as well as too narrow.", "With spin–orbit coupling a gap in r²SCAN+rVV10 is usually too narrow, so it needn't be nearer the real one than the gap without."], "caution": "Some of these results are doubtful; see the notes after them.", "values": {"barrier_in_all_three_directions_eV": 0.74, "hops_calculated_in_DFT": [{"between": "Ba1 and Ba2", "length_Å": 4.19, "saddle_above_the_lowest_form_eV": 0.74}], "energy_above_the_lowest_form_eV": {"Ba2": 0.0, "Ba1": 0.0, "the form that turned up along a path": 0.14}, "neighbours_of_the_moving_ion": {"at_the_limiting_saddle": "3 Sb at 3.22 to 3.35 Å and 1 F at 3.84 Å", "nearest_other_atom_there": "Ba at 4.05 Å", "nearest_Sb_there_had_they_not_moved": "2.92 to 3.15 Å", "nearest_Sb_when_it_is_on_its_lattice_site": "5 at 3.40 to 3.93 Å"}, "size_correction_in_the_barrier_eV": -0.02, "by_the_learned_potential_alone": {"barrier_in_all_three_directions_eV": 0.75, "energies_along_the_limiting_hop_without_size_correction_eV": [0.08, 0.15, 0.41, 0.75, 0.83, 0.68, 0.43, 0.18, 0.09], "limiting_hop_bows_by_Å": 0.2}}, "structure": {"cell": {"a": 9.401, "c": 15.391}, "sites": [["Ba", "4c", 0, 0, 0], ["Ba", "16l", 0.1532, 0.6532, 0.1426], ["Sb", "4a", 0, 0, 0.25], ["Sb", "8h", 0.3488, 0.8488, 0], ["F", "4b", 0, 0.5, 0.25]], "relaxed_in": "r²SCAN+rVV10", "starting_structure": "a guess, made by putting other elements into another crystal's structure, and relaxing or resizing it with learned potentials"}, "ground_state": {"method": "r²SCAN+rVV10", "program": "dft", "energy_above_hull_meV_per_atom": 0, "magnetic_order": "none"}, "notes_on_the_results": {"notes": ["In PET-MAD the perfect supercell is slightly unstable: relaxed from small random shifts, its atoms end up to 0.17 Å from their sites, and its energy falls by 0.8 meV per atom, or 0.06 eV in all. The hops are those of the distorted supercell, with one of each kind standing for the rest.", "As the potential relaxes it, without DFT, the vacancy can rest in several forms. The lowest turned up only along one of the paths, and is at Ba2. Another, which is 0.08 eV lower, is at Ba1. Another, which is 0.05 eV lower, is at Ba2. Those heights are against the first, which is the lowest in the cell of 72 atoms, but not in a larger one.", "The potential's figures are counted from its own lowest form, which it puts 0.03 eV below the one that is lowest in r²SCAN+rVV10.", "The path also needs 1 other kind of hop, with a lower saddle, which this calculation left to the potential.", "On the potential's vacancy and saddle, r²SCAN+rVV10 found forces of 0.08 eV/Å (rms). Relaxing them in r²SCAN+rVV10 moved atoms by up to 0.11 Å. That took 2 steps for the vacancy and 1 step for the saddle.", "Of 7 candidate hops, the potential has a finished band for 5. With no correction for the cell's size, it has the limiting hop's top at 0.83 eV. The lowest hops that this calculation left to the potential are one from Ba2 to Ba2, of 4.19 Å along ⟨111⟩, with its top at 0.27 eV; one from Ba2 to Ba2, of 4.07 Å along ⟨110⟩, at 1.17 eV; one from Ba2 to Ba2, of 4.39 Å in the bc plane, at 1.29 eV. Those with no finished band include one from Ba2 to Ba2, of 5.04 Å in the ab plane, whose roughly relaxed middle lies at 1.66 eV.", "The easiest path takes 0.74 eV, by a calculation that rests partly on structures which only the potential relaxed.", "In the supercell the potential has 0.83 eV for the saddle that limits its own easiest path, and on the same structures, with no atom moved, a second potential, PET-OMat, has 0.36 eV."]}, "run_times": {"this_property": ["The learned potential PET-MAD, relaxations and nudged elastic bands for a vacancy's hops, then single points of the smaller cell in PET-OMat (71 atoms, at least 5 paths, minima and saddles relaxed again with 287 atoms): 5.9 min on 16 vCPUs (AMD EPYC).", "The learned potential PET-MAD, finite-difference Hessian to precondition DFT's steps, 4 runs (71 atoms): 42 to 55 s each on 4 vCPUs, summing to 3.0 min.", "r²SCAN+rVV10 single point, 13 runs (71 atoms, 2 k-points, charged cell): 15 to 25 s each on 16 vCPUs (AMD EPYC), summing to 4.2 min.", "Together these used 2.9 vCPU-hours."]}}